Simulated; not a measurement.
{"series": "The Σ57 (445)[1-10] symmetric tilt boundary in fcc crystals", "what_changes": "the crystal", "about": "These values are gathered from the members' own records, and the series may have further members that aren't given here. A pair of members is compared in the methods that have both. The methods disagree on it if two put it in opposite orders, each by more than any stated margin, and it's otherwise too close to tell if one is within that margin. Signs are counted likewise. A percentage is null where the mean size is within the margin. Agreement between methods doesn't show that they're right.", "quantities": [{"quantity": "the boundary's energy, in J/m²", "methods_and_checks": ["DFT at 0 K in the DFT code, on the lowest form that a search with potentials found, but for any that was set aside. r²SCAN relaxed it, and PBEsol and RPBE are single points, scaled to their own bulk volumes. The parted faces keep the boundary's repeat, with no larger reconstruction, and may keep part of the boundary. This sort missed its lab check, of clean boundaries in metals. The median of three of our higher-energy boundaries stood for a polycrystal. The energies were measured hot, and ours are at 0 K. Works of separation are unchecked."], "members": [{"member": "Al", "r²SCAN": 0.458, "PBEsol": 0.385, "RPBE": 0.344}, {"member": "Cu", "note": "Few or none of the search's random starts led straight to this form, so a lower one may well exist. The grains are distorted even in their middles (an atom's neighbours lie up to 0.14 Å from their places), so the two boundaries interact. ", "r²SCAN": 0.587, "PBEsol": 0.602, "RPBE": 0.475}, {"member": "Ir", "r²SCAN": 1.447, "PBEsol": 1.517, "RPBE": 1.299}, {"member": "Rh", "r²SCAN": 1.134, "PBEsol": 1.22, "RPBE": 1.006}], "agreement": {"margin": 0.02, "all methods": {"on_each_member's_sign": {"agree": 4, "disagree": 0}, "on_each_pair's_order": {"agree": 6, "disagree": 0}}, "PBEsol against r²SCAN": {"on_each_member's_sign": {"agree": 4, "disagree": 0}, "on_each_pair's_order": {"agree": 6, "disagree": 0}, "mean_difference": 0.0245, "mean_absolute_difference_as_percent_of_the_mean_size": 6.7, "mean_absolute_difference_in_changes_between_members_as_percent_of_their_mean_size": 15.1}, "RPBE against r²SCAN": {"on_each_member's_sign": {"agree": 4, "disagree": 0}, "on_each_pair's_order": {"agree": 6, "disagree": 0}, "mean_difference": -0.126, "mean_absolute_difference_as_percent_of_the_mean_size": 13.8, "mean_absolute_difference_in_changes_between_members_as_percent_of_their_mean_size": 3.5}}}, {"quantity": "the work of separation, in J/m²", "methods_and_checks": ["DFT at 0 K in the DFT code, on the lowest form that a search with potentials found, but for any that was set aside. r²SCAN relaxed it, and PBEsol and RPBE are single points, scaled to their own bulk volumes. The parted faces keep the boundary's repeat, with no larger reconstruction, and may keep part of the boundary. This sort missed its lab check, of clean boundaries in metals. The median of three of our higher-energy boundaries stood for a polycrystal. The energies were measured hot, and ours are at 0 K. Works of separation are unchecked."], "members": [{"member": "Al", "r²SCAN": 1.5, "PBEsol": 1.64, "RPBE": 1.22}, {"member": "Cu", "note": "Few or none of the search's random starts led straight to this form, so a lower one may well exist. The grains are distorted even in their middles (an atom's neighbours lie up to 0.14 Å from their places), so the two boundaries interact. ", "r²SCAN": 2.94, "PBEsol": 3.1, "RPBE": 2.08}, {"member": "Ir", "r²SCAN": 3.98, "PBEsol": 4.24, "RPBE": 3.2}, {"member": "Rh", "r²SCAN": 3.68, "PBEsol": 3.98, "RPBE": 2.88}], "agreement": {"margin": 0.04, "all methods": {"on_each_member's_sign": {"agree": 4, "disagree": 0}, "on_each_pair's_order": {"agree": 6, "disagree": 0}}, "PBEsol against r²SCAN": {"on_each_member's_sign": {"agree": 4, "disagree": 0}, "on_each_pair's_order": {"agree": 6, "disagree": 0}, "mean_difference": 0.215, "mean_absolute_difference_as_percent_of_the_mean_size": 7.1, "mean_absolute_difference_in_changes_between_members_as_percent_of_their_mean_size": 7.1}, "RPBE against r²SCAN": {"on_each_member's_sign": {"agree": 4, "disagree": 0}, "on_each_pair's_order": {"agree": 6, "disagree": 0}, "mean_difference": -0.68, "mean_absolute_difference_as_percent_of_the_mean_size": 22.5, "mean_absolute_difference_in_changes_between_members_as_percent_of_their_mean_size": 21.5}}}, {"quantity": "the excess volume, in Å³/Å²", "methods_and_checks": ["DFT at 0 K in the DFT code, on the lowest form that a search with potentials found, but for any that was set aside. r²SCAN relaxed it, and PBEsol and RPBE are single points, scaled to their own bulk volumes. The parted faces keep the boundary's repeat, with no larger reconstruction, and may keep part of the boundary. This sort missed its lab check, of clean boundaries in metals. The median of three of our higher-energy boundaries stood for a polycrystal. The energies were measured hot, and ours are at 0 K. Works of separation are unchecked."], "members": [{"member": "Al", "r²SCAN": 0.26}, {"member": "Cu", "note": "Few or none of the search's random starts led straight to this form, so a lower one may well exist. The grains are distorted even in their middles (an atom's neighbours lie up to 0.14 Å from their places), so the two boundaries interact. ", "r²SCAN": 0.03}, {"member": "Ir", "r²SCAN": 0.24}, {"member": "Rh", "r²SCAN": 0.19}]}]}